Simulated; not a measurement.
{"formula": "MnPtAu2", "space_group": "P4/mmm", "property": "magnetic ground state among collinear orders", "method": {"name": "r²SCAN", "program": "dft", "known_error": "On metals of V to Ni other than oxides and halides in our tests, it told rightly whether a magnet has a net moment or is an antiferromagnet in 82 of 96, made strong magnets' net moments 14% too large on average, and gave moments to 13 of 22 that have no magnetic order. Its competing phases and elements may have used any of our builds. Put on one zero, their energies agreed within 0.13 meV per atom in nine of ten, but about one magnetic run in fifty ended in another state."}, "notes": ["The moments are spins alone, and a site's is that within a sphere whose radius is about 0.4 of its atom's shortest bond.", "The values with spin–orbit coupling rest on a further run, with no atom moved and the spins started along c. All the others leave it out.", "Plain r²SCAN's moments in the antiferromagnetic metals that we tested were about right where the measured ones are large, but 1 to 2 μB too high where those are about 2 μB or less. Plain r²SCAN also gives moments, small or large, to many metals that have no magnetic order."], "caution": "Some of these results are doubtful; see the notes after them.", "values": {"magnetic_order": "antiferromagnetic", "kind_of_order_is_decided_in_this_method": true, "net_moment_μB_per_formula_unit": 0.0, "site_moments_μB": {"Mn": [4.33, -4.33], "Au": [0.04, -0.04, 0.0]}, "with_spin_orbit": {"sizes_of_spin_moments_μB": {"Mn": 4.32}}, "without_it_on_the_same_k_points": {"sizes_of_spin_moments_μB": {"Mn": 4.33}}, "list_of_orders": [{"order": "the ground state's order (spins opposed in half of the Mn–Mn pairs at 4.01 Å and none at 4.05 Å)", "energy_meV_per_magnetic_atom": -39}, {"order": "spins opposed in half of the Mn–Mn pairs at 4.01 Å and all at 4.05 Å", "energy_meV_per_magnetic_atom": -23}, {"order": "spins opposed in none of the Mn–Mn pairs at 4.01 Å and all at 4.05 Å", "energy_meV_per_magnetic_atom": -23}, {"order": "spins opposed in all of the Mn–Mn pairs at 4.01 Å and none at 4.05 Å", "energy_meV_per_magnetic_atom": -15.4}, {"order": "parallel spins", "energy_meV_per_magnetic_atom": 0}]}, "structure": {"cell": {"a": 4.001, "c": 4.051}, "sites": [["Mn", "1a", 0, 0, 0], ["Pt", "1c", 0.5, 0.5, 0], ["Au", "2e", 0, 0.5, 0.5]], "relaxed_in": "r²SCAN", "starting_structure": "a calculated one from the Alexandria database"}, "ground_state": {"method": "r²SCAN", "program": "dft", "energy_above_hull_meV_per_atom": 42}, "notes_on_the_results": {"notes": ["By their coarse meshes of k-points, the list's energies can be several meV off.", "Spins are opposed in half of the Mn–Mn pairs at 4.00 Å and in none at 4.05 Å. The spins form alternating (100) layers, 4.0 Å apart.", "This is the lowest state found from six collinear starts. The list's distances and energies, per Mn, are from rougher runs with fewer k-points, on the structure relaxed from parallel spins. With the two compared states relaxed and with the full k-points, this state lies 30 meV per Mn below parallel spins. The list leaves out further states, from +40 up.", "In its magnetic order, a distortion strains the crystal by up to 0.4%, which is averaged out in the structure that is given."]}}